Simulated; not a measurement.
{"formula": "C7H6MnN4O2", "space_group": "P2_1/c", "property": "magnetocrystalline anisotropy and orbital moments", "method": {"name": "r²SCAN with spin–orbit coupling, in the projected form, by second variation, without the spins' canting", "program": "dft", "known_error": "On insulators with first-row d³ or high-spin d⁵ ions in our tests, it missed the measured anisotropy by up to 0.35 meV per magnetic atom. On eight of those in the DFT code, second variation missed by up to 0.13 meV, which was half of that crystal's measured value, and gave the wrong sign for one with a tiny anisotropy. r²SCAN has no unique form for spins that can tilt. On 60 random magnets with small cells, in the DFT code but with older PAW data and coarser k-meshes, the spin–orbit part in its multicollinear form, which we trust less, differed from the projected form's by a median of 21%, and had the other sign for 6."}, "notes": ["These values belong to the calculated collinear order, which may well not be the real one, and another order would have others.", "The anisotropy is for 0 K, and includes the dipolar energy.", "An element's sites are numbered as they come in the structure.", "The remaining notes are on the crystal's structure and ground state.", "r²SCAN makes azides too stable beside N₂. So an azide can seem stable though the real one would release energy by giving off N₂.", "Without a U, the gap in r²SCAN+rVV10 of a compound with moments on an open d shell can be several times too narrow.", "r²SCAN+rVV10 can choose the wrong magnetic order, or give one to a crystal that really has none."], "caution": "Some of these results are doubtful; see the notes after them.", "values": {"anisotropy_constant_MJ_per_m3": 0.017, "anisotropy_energy_meV_per_magnetic_atom": 0.02, "easy_axis": "[0.20 0 1]", "hard_axis": "b", "direction_is_clear_of_the_known_error": false}, "structure": {"cell": {"a": 9.204, "b": 10.963, "c": 7.8, "beta": 105.05}, "sites": [["Mn", "4e", 0.0175, 0.1276, 0.3774], ["C", "4e", 0.2261, 0.1999, 0.1414], ["C", "4e", 0.3265, 0.5935, 0.3536], ["C", "4e", 0.3805, 0.1623, 0.1416], ["C", "4e", 0.3868, 0.7011, 0.4388], ["C", "4e", 0.4121, 0.5215, 0.2689], ["C", "4e", 0.442, 0.0543, 0.2257], ["C", "4e", 0.4686, 0.2354, 0.0619], ["O", "4e", 0.1437, 0.124, 0.1945], ["O", "4e", 0.1831, 0.193, 0.5892], ["N", "4e", 0.0832, 0.6901, 0.6731], ["N", "4e", 0.0939, 0.6302, 0.7996], ["N", "4e", 0.1035, 0.5691, 0.927], ["N", "4e", 0.1779, 0.5573, 0.3488], ["H", "4e", 0.1459, 0.5862, 0.458], ["H", "4e", 0.1688, 0.0352, 0.8412], ["H", "4e", 0.3226, 0.7563, 0.5087], ["H", "4e", 0.3742, -0.003, 0.2881], ["H", "4e", 0.3631, 0.0613, 0.7027], ["H", "4e", 0.4215, 0.181, 0.4972]], "relaxed_in": "r²SCAN+rVV10", "starting_structure": "a measured one from the Crystallography Open Database"}, "ground_state": {"method": "r²SCAN+rVV10", "program": "dft", "energy_above_hull_meV_per_atom": 226, "magnetic_order": "antiferromagnetic"}, "notes_on_the_results": {"notes": ["In the calculated order, spins are parallel out to 3.45 Å, and opposed in all of the Mn–Mn pairs at 4.73 Å and in all at 5.81 Å. The real crystal's pattern can be another.", "Spin–orbit coupling is added to the collinear state by second variation. In r²SCAN the spin moments within atomic spheres are Mn ±4.02, N1 ±0.04 μB. Without spin–orbit coupling, and on a rough k-mesh, the gap is about 2.3 eV.", "The easiest direction comes out as [0.20 0 1]. Spins along [1 0 0.04] cost 0.0203 meV per magnetic atom more, and along b, the hardest, 0.0306. The barrier between the first two is K = 0.0171 MJ/m³. K is less than semilocal functionals usually miss by in an insulator, so which direction is easier isn't settled.", "In meV per magnetic atom, the energy along [1 0 0.04] less that along [0.20 0 1] is made of +0.0206 from spin–orbit coupling in second variation and −0.0003 from the dipolar fields between the atoms (without a sample's shape). Half the change in each element's spin–orbit energy is Mn +0.0128, C +0.0004, O +0.0012, N +0.0065, H +0.0000. That splits what two elements cause together equally between them, and would add up to the first part if second order were exact.", "Orbital moments projected on orthogonalised (Löwdin) atomic orbitals are all under 0.002 μB.", "The dipolar part is summed over the spin density of the run without spin–orbit coupling. It leaves out each atom's field on itself, taking an atom to be all the points that lie nearest to it. With touching spheres as the atoms, it would be −0.0043 meV per magnetic atom, in place of −0.0003.", "In its projected form, r²SCAN sees the spin density only along the direction that is being tested, so a tilt of the spins away from that direction has no exchange field. Symmetry lets the spins cant when they lie along some of these directions. The projected form leaves out the energy of that canting, which can exceed the whole anisotropy, and reverse its sign. Second variation in the multicollinear form, which includes canting but can also give an ion a false anisotropy, above all one of spin ½, would make the whole energy along [1 0 0.04] less that along [0.20 0 1] +0.0293 meV per magnetic atom, in place of +0.0203.", "The finest k-mesh has 160 points, with a smearing of 0.05 eV. The directions are compared by their free energies at that smearing. The PAW data and the cutoff, of 594 eV, are the defaults of the DFT code.", "The remaining notes are on the crystal's structure and ground state.", "Its volume ends 6% smaller than in the measured structure from which it began."]}, "run_times": {"this_property": ["r²SCAN single point (80 atoms, 20 k-points, spin-polarised): 35 s on 8 vCPUs (Intel Xeon).", "NumPy and SciPy, dipolar sum over the spin density: 77 s on 8 vCPUs (Intel Xeon).", "r²SCAN single point with force-theorem magnetic anisotropy, continued from the converged state, 3 runs (80 atoms, 20 k-points, spin-polarised): from 2.3 min to 11 min (160-point k-mesh for the non-self-consistent bands) on 8 vCPUs (Intel Xeon), summing to 21 min.", "Together these used 3.1 vCPU-hours."]}}